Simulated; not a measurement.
{"formula": "MgF2", "space_group": "Pa-3", "property": "band gap under pressure", "method": {"name": "r²SCAN, from cells of slightly less and more volume with the shape and atoms relaxed, at 0 K", "program": "dft", "known_error": "In our tests of r²SCAN on nine mostly stiff crystals without moments, the gap's dE/d ln V was on average 1.0 eV from the measured one and its dE/dP 7 meV per GPa, though a soft crystal's error per GPa can be many times that."}, "notes": ["The remaining notes are on the crystal's structure and ground state.", "A real form can lie above another if it is made at high pressure or temperature. DFT can also misrank two forms, as r²SCAN puts rutile above anatase, and hcp Co above bcc.", "The gap of a halide in r²SCAN is typically 25 to 35% too narrow, by our tests."], "structure": {"cell": {"a": 4.936}, "sites": [["Mg", "4a", 0, 0, 0], ["F", "8c", 0.341, 0.341, 0.341]], "relaxed_in": "r²SCAN", "starting_structure": "a calculated one from the Materials Project"}, "values": {"gap_slope_with_pressure_meV_per_GPa": 68.2, "gap_slope_with_log_volume_eV": -7.89, "least_direct_gap_slope_with_log_volume_eV": -7.89, "hydrostatic_bulk_modulus_GPa": 116}, "measured": ["Measured: bulk modulus 123 GPa (PdF2 type)."], "ground_state": {"method": "r²SCAN", "program": "dft", "energy_above_hull_meV_per_atom": 57, "band_gap_eV": 8.03, "magnetic_order": "none"}, "notes_on_the_results": {"notes": ["With 2% less and more volume (steps of 0.02 in ln V), and the shape and atoms relaxed, the pressure changes by +2.41 and −2.22 GPa, which is a bulk modulus of 116 GPa.", "The r²SCAN gap changes by +159 meV when squeezed and by −156 meV when stretched, so dE/d ln V is −7.89 eV and dE/dP is 68.2 meV per GPa.", "The gap stays direct, so the least direct gap has nearly the same slope.", "The remaining notes are on the crystal's structure and ground state.", "The crystal lies 57 meV per atom above another structure of this formula, one from the Materials Project in space group P4_2/mnm."]}, "run_times": {"this_property": ["r²SCAN relaxation in a fixed cell, 3 runs (12 atoms, 432 k-points): from 5 s (3 steps) to 9 s (1 step) on 16 vCPUs, summing to 20 s.", "r²SCAN single point with band energies, 3 runs (12 atoms, 5×5×5 k-mesh): from 6 s to 10 s (both of those: bands at 32 k-points) on 4 vCPUs, summing to 25 s.", "Together these used 7.0 vCPU-minutes."]}}